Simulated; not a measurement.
{"formula": "HfZrPd2Ag2In2", "space_group": "P-4m2", "property": "optical response and colour of a metal", "method": {"name": "r²SCAN", "program": "dft", "known_error": "In our tests on 21 metals, its reflectance near 633 nm missed the measured one by 4 percentage points in the median, but by 19 to 28 in copper, TiN and AuAl₂, and in an earlier test by 38 in VN."}, "notes": ["The spectrum is that of independent particles, without local fields or spin–orbit coupling. The free electrons' damping isn't calculated, but taken as 0.1 eV. The transitions between bands are smeared by 0.1 eV, and their lifetimes, which would smooth peaks and dips, are left out.", "A reflectance is a flat surface's at normal incidence, and the colour is that of its mirror reflection in daylight. They and ε are means over polarisations. The film is free-standing and has that mean ε, and the sunlight is AM1.5G. The sphere is far smaller than the wavelength, and a value for a range is a mean over photon energy. The dip is the lowest clear local minimum from 390 to 750 nm, and its place is only rough.", "r²SCAN puts the filled d bands of Ag too high, so any transitions from them begin too low, in a true metal by some tenths of an eV.", "The lowest plasmon is taken as the first energy at which ε₁ rises through zero with an ε₂ under 2, or under 5 if that zero is sharp. The strongest peak of energy loss can lie far higher. Over 8 eV ε₁ often grazes zero, so the plasmon can be many eV wide, and another zero could have counted. Its energy hasn't been tested against measurement."], "structure": {"cell": {"a": 4.671, "c": 6.719}, "sites": [["Hf", "1a", 0, 0, 0], ["Zr", "1c", 0.5, 0.5, 0.5], ["Pd", "2g", 0, 0.5, 0.2442], ["Ag", "2g", 0, 0.5, 0.7532], ["In", "1b", 0.5, 0.5, 0], ["In", "1d", 0, 0, 0.5]], "relaxed_in": "r²SCAN", "starting_structure": "a calculated one from the Open Quantum Materials Database"}, "values": {"unscreened_plasma_energy_of_free_electrons_eV": 3.99, "polarisation_of_plasmon_and_onset": "none, as they are those of the mean ε", "lowest_plasmon_eV": 12.67, "interband_onset_eV": null, "reflectance_percent": {"450 nm": 40, "550 nm": 38, "633 nm": 46, "650 nm": 48}, "permittivity_at_633_nm": {"ε1": 0.35, "ε2": 13}, "dip_in_reflectance": {"wavelength_nm": 420, "reflectance_percent": 36}, "interband_ε2": {"0.5 eV": 19, "0.75 eV": 21, "1 eV": 29, "1.25 eV": 29, "1.5 eV": 23, "2 eV": 12, "3 eV": 10, "5 eV": 12}, "colour_CIELAB": {"L*": 70, "a*": 4, "b*": 1, "C*": 4}, "sunlight_absorbed_by_an_opaque_piece_percent": 50, "daylight_through_a_10_nm_film_percent": 37, "width_of_hyperbolic_range_eV": 0.0, "absorption_of_a_small_sphere_in_water_um2_per_um3": {"400 to 700 nm": 15, "700 to 1350 nm": 5.8}, "mean_interband_ε2_from_800_to_2500_nm": 25}, "ground_state": {"method": "r²SCAN", "program": "dft", "energy_above_hull_meV_per_atom": 45, "magnetic_order": "none"}, "notes_on_the_results": {"notes": ["The free electrons' plasma energy is 3.99 eV (4.0 across c and 3.9 along c). The mean ε₁ first rises through zero at 0.74 eV, but with an ε₂ of 25 that is too damped to count as a plasmon. The lowest zero that is sharp, or has little loss, is the plasmon at 12.67 eV.", "Up to 8 eV, the mean ε₂ of the transitions between bands has local peaks of 31 at 1.1 eV and 17 at 3.6 eV. It is already over 1 at 0.3 eV, the lowest energy that is looked at, so no onset is given. A clear window, in which it stays under 1 just above the plasmon, is looked for only where the plasmon lies under 5 eV.", "At 633 nm, by axis, ε is 0.60 + 13i across c and −0.16 + 13i along c.", "Between 0.5 and 5 eV, a small sphere of it in water absorbs with its most prominent peak at 2.80 eV, where its cross-section for each volume is 18 μm² per μm³ and ε is 4.2 + 11i for the polarisation that absorbs most. By 5 eV that cross-section has risen further, to 43. The sphere's plasmon needs ε₁ near −3.5 and a small ε₂.", "From 3.76 eV to 3.98 eV, ε₁ is negative for one polarisation and positive for another, and that is the widest of several such stretches. But to count as hyperbolic it has to be larger in size than ε₂ in both, and no such range is 0.05 eV wide. Within that stretch it comes nearest at 3.84 eV, where ε is 1.2 + 14i across c and −0.24 + 14i along c."]}, "run_times": {"this_property": ["r²SCAN single point with independent-particle optics (8 atoms, 392 k-points, 196-point k-mesh for the optics, 135 bands, k·p interpolation between the k-points): 1.7 min on 4 vCPUs (AMD EPYC)."]}}